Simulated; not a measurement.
{"formula": "EuSi2O2N2", "space_group": "P1", "property": "electric field gradients and quadrupole couplings", "method": {"name": "r²SCAN", "program": "dft", "known_error": "In our tests on 74 crystals, none a known magnet or with a U, 83 quadrupole couplings lay typically 10% from the measured ones, but small ones can be far off, and in four salts with nearly degenerate d orbitals Fe's Mössbauer splittings were mostly 1.6 to 3 times too large."}, "notes": ["The gradients are for atoms at rest. Vzz is the tensor's principal value of largest size. A coupling is the size of eQVzz/h, for the isotope's tabulated quadrupole moment Q (Stone, IAEA, INDC(NDS)-0833, 2021). A site's number counts its element's sites in the structure's order.", "Spin–orbit coupling is left out, which can move the gradients at and beside Eu. In our tests it moved some heavy elements' by next to nothing, and Bi's in Bi₂Se₃ by over half.", "We haven't compared a gradient at Eu with measurement, so the known error doesn't cover it.", "The gradients are those of the magnetic state, whose order, uneven filling of the orbitals or slight distortion can give a site a gradient or an asymmetry that the structure's symmetry forbids. Where it makes a site's atoms differ, the largest is given. An NQR line leaves out the hyperfine field of that order, which would split it.", "The remaining notes are on the crystal's structure and ground state.", "r²SCAN can make the volume of a compound of divalent Eu 5% too small.", "r²SCAN puts europium's filled 4f states too high, so the real gap may be much wider than r²SCAN's.", "r²SCAN can choose the wrong magnetic order, or give one to a crystal that really has none."], "caution": "Some of these results are doubtful; see the notes after them.", "values": {"sites": {"Eu1": {"Vzz_1e21_V_per_m2": -17.9, "asymmetry": 0.4, "isotope": "151Eu", "quadrupole_coupling_size_MHz": 391, "highest_NQR_line_MHz": 114}, "Eu2": {"Vzz_1e21_V_per_m2": -20.3, "asymmetry": 0.31, "isotope": "151Eu", "quadrupole_coupling_size_MHz": 444, "highest_NQR_line_MHz": 131}, "Eu3": {"Vzz_1e21_V_per_m2": -21.0, "asymmetry": 0.36, "isotope": "151Eu", "quadrupole_coupling_size_MHz": 457, "highest_NQR_line_MHz": 134}, "Eu4": {"Vzz_1e21_V_per_m2": -18.2, "asymmetry": 0.43, "isotope": "151Eu", "quadrupole_coupling_size_MHz": 397, "highest_NQR_line_MHz": 115}, "Si1": {"Vzz_1e21_V_per_m2": -2.26, "asymmetry": 0.42}, "Si2": {"Vzz_1e21_V_per_m2": -2.11, "asymmetry": 0.12}, "Si3": {"Vzz_1e21_V_per_m2": -1.64, "asymmetry": 0.9}, "Si4": {"Vzz_1e21_V_per_m2": -1.99, "asymmetry": 0.38}, "Si5": {"Vzz_1e21_V_per_m2": -1.83, "asymmetry": 0.86}, "Si6": {"Vzz_1e21_V_per_m2": -1.55, "asymmetry": 0.86}, "Si7": {"Vzz_1e21_V_per_m2": -1.9, "asymmetry": 0.63}, "Si8": {"Vzz_1e21_V_per_m2": -2.32, "asymmetry": 0.33}, "O1": {"Vzz_1e21_V_per_m2": 3.87, "asymmetry": 0.39, "isotope": "17O", "quadrupole_coupling_size_MHz": 2.4, "highest_NQR_line_MHz": 0.698}, "O2": {"Vzz_1e21_V_per_m2": 3.54, "asymmetry": 0.37, "isotope": "17O", "quadrupole_coupling_size_MHz": 2.19, "highest_NQR_line_MHz": 0.641}, "O3": {"Vzz_1e21_V_per_m2": 3.82, "asymmetry": 0.2, "isotope": "17O", "quadrupole_coupling_size_MHz": 2.37, "highest_NQR_line_MHz": 0.704}, "O4": {"Vzz_1e21_V_per_m2": 4.1, "asymmetry": 0.09, "isotope": "17O", "quadrupole_coupling_size_MHz": 2.54, "highest_NQR_line_MHz": 0.76}, "O5": {"Vzz_1e21_V_per_m2": 3.84, "asymmetry": 0.36, "isotope": "17O", "quadrupole_coupling_size_MHz": 2.38, "highest_NQR_line_MHz": 0.696}, "O6": {"Vzz_1e21_V_per_m2": 4.49, "asymmetry": 0.07, "isotope": "17O", "quadrupole_coupling_size_MHz": 2.78, "highest_NQR_line_MHz": 0.834}, "O7": {"Vzz_1e21_V_per_m2": 4.34, "asymmetry": 0.29, "isotope": "17O", "quadrupole_coupling_size_MHz": 2.69, "highest_NQR_line_MHz": 0.794}, "O8": {"Vzz_1e21_V_per_m2": 3.53, "asymmetry": 0.36, "isotope": "17O", "quadrupole_coupling_size_MHz": 2.18, "highest_NQR_line_MHz": 0.639}, "N1": {"Vzz_1e21_V_per_m2": -3.32, "asymmetry": 0.26, "Vzz_axis": "at 79° to its shortest bond (to Si)", "isotope": "14N", "quadrupole_coupling_size_MHz": 1.64, "highest_NQR_line_MHz": 1.34}, "N2": {"Vzz_1e21_V_per_m2": -3.58, "asymmetry": 0.21, "Vzz_axis": "at 79° to its shortest bond (to Si)", "isotope": "14N", "quadrupole_coupling_size_MHz": 1.77, "highest_NQR_line_MHz": 1.42}, "N3": {"Vzz_1e21_V_per_m2": -3.29, "asymmetry": 0.36, "Vzz_axis": "at 82° to its shortest bond (to Si)", "isotope": "14N", "quadrupole_coupling_size_MHz": 1.63, "highest_NQR_line_MHz": 1.37}, "N4": {"Vzz_1e21_V_per_m2": -3.9, "asymmetry": 0.14, "Vzz_axis": "at 83° to its shortest bond (to Si)", "isotope": "14N", "quadrupole_coupling_size_MHz": 1.93, "highest_NQR_line_MHz": 1.51}, "N5": {"Vzz_1e21_V_per_m2": -4.16, "asymmetry": 0.22, "Vzz_axis": "at 79° to its shortest bond (to Si)", "isotope": "14N", "quadrupole_coupling_size_MHz": 2.06, "highest_NQR_line_MHz": 1.66}, "N6": {"Vzz_1e21_V_per_m2": -3.95, "asymmetry": 0.17, "Vzz_axis": "at 90° to its shortest bond (to Si)", "isotope": "14N", "quadrupole_coupling_size_MHz": 1.95, "highest_NQR_line_MHz": 1.55}, "N7": {"Vzz_1e21_V_per_m2": -4.16, "asymmetry": 0.13, "Vzz_axis": "at 76° to its shortest bond (to Si)", "isotope": "14N", "quadrupole_coupling_size_MHz": 2.06, "highest_NQR_line_MHz": 1.61}, "N8": {"Vzz_1e21_V_per_m2": -3.51, "asymmetry": 0.17, "Vzz_axis": "at 90° to its shortest bond (to Si)", "isotope": "14N", "quadrupole_coupling_size_MHz": 1.74, "highest_NQR_line_MHz": 1.37}}}, "structure": {"cell": {"a": 7.087, "b": 7.249, "c": 7.259, "alpha": 88.76, "beta": 84.85, "gamma": 75.92}, "sites": [["Eu", "1a", 0, 0, 0], ["Eu", "1a", 0.0115, 0.0106, 0.5097], ["Eu", "1a", 0.4768, 0.1058, 0.2522], ["Eu", "1a", 0.49, 0.1154, 0.7603], ["Si", "1a", 0.1273, 0.4497, 0.9375], ["Si", "1a", 0.2167, 0.4541, 0.5251], ["Si", "1a", 0.3214, 0.6655, 0.1835], ["Si", "1a", 0.4088, 0.666, 0.7739], ["Si", "1a", 0.6247, 0.4597, 0.4364], ["Si", "1a", 0.7077, 0.4563, 0.0243], ["Si", "1a", 0.8278, 0.6564, 0.69], ["Si", "1a", 0.9117, 0.6594, 0.2754], ["O", "1a", 0.2124, 0.235, 0.0065], ["O", "1a", 0.2283, 0.2297, 0.514], ["O", "1a", 0.259, 0.8849, 0.2486], ["O", "1a", 0.2751, 0.8788, 0.7557], ["O", "1a", 0.6789, 0.2399, 0.5007], ["O", "1a", 0.6783, 0.2424, 0.0104], ["O", "1a", 0.8094, 0.8721, 0.758], ["O", "1a", 0.8081, 0.8835, 0.2683], ["N", "1a", 0.1119, 0.6164, 0.11], ["N", "1a", 0.2774, 0.4962, 0.7453], ["N", "1a", 0.3916, 0.5057, 0.3611], ["N", "1a", 0.493, 0.6256, 0.9934], ["N", "1a", 0.6143, 0.6196, 0.6159], ["N", "1a", 0.7703, 0.5031, 0.2432], ["N", "1a", 0.8944, 0.4907, 0.8647], ["N", "1a", 0.9963, 0.6099, 0.4949]], "relaxed_in": "r²SCAN", "starting_structure": "a calculated one from the Materials Project"}, "ground_state": {"method": "r²SCAN", "program": "dft", "energy_above_hull_meV_per_atom": 0, "magnetic_order": "ferromagnetic", "kind_of_order_is_decided_in_this_method": false}, "notes_on_the_results": {"notes": ["By Löwdin's projections, N5's p orbital along the axis of Vzz holds 1.69 electrons, and the two across it 1.47 each on average; N6's p orbital along the axis of Vzz holds 1.69 electrons, and the two across it 1.47 each on average; N7's p orbital along the axis of Vzz holds 1.69 electrons, and the two across it 1.47 each on average. These counts move charge from anions to cations, so they compare only between sites with like neighbours, and to about 0.03 electron. In our tests such counts followed large changes of a gradient, but not always those of about 10%.", "Where the asymmetry is near 1, Vzz's sign and axis say little.", "The remaining notes are on the crystal's structure and ground state.", "The magnetic order is undecided, since the lowest states are too close to rank with confidence.", "The gap depends on the order: in r²SCAN and on the same k-points, another state, with opposed spins and no net moment, has a gap that is 0.13 eV wider."]}, "run_times": {"this_property": ["r²SCAN single point with electric field gradients (28 atoms, 140 k-points, spin-polarised): 2.1 min on 16 vCPUs (AMD EPYC).", "r²SCAN single point (28 atoms, 140 k-points, spin-polarised): 2.9 min on 16 vCPUs (AMD EPYC).", "Together these used 80 vCPU-minutes."]}}